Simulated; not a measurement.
{"formula": "YBe3P3", "space_group": "R-3", "property": "refractive index and optical absorption", "method": {"name": "r²SCAN by independent particles, moved to HSE06's gap, without excitons, local fields, phonons or spin–orbit coupling", "program": "dft", "known_error": "In our tests on 54 crystals with direct gaps over 1.2 eV, it missed the refractive index measured below the gap by 3% on average, while Abbe numbers were about a quarter too high, and absorption near the edge was often only half the measured."}, "caution": "Some of these results are doubtful; see the notes after them.", "structure": {"cell": {"a": 6.394, "c": 19.308}, "sites": [["Y", "6c", 0, 0, 0.1663], ["Be", "18f", 0.0018, 0.3361, 0.7084], ["P", "18f", 0.0008, 0.6692, 0.4075]], "relaxed_in": "r²SCAN", "starting_structure": "a guess, made by putting other elements into another crystal's structure, and relaxing or resizing it with learned potentials"}, "values": {"refractive_index_at_long_wavelengths": 3.23, "electronic_permittivity": 10.5, "refractive_index_at_589_nm": 4.05, "refractive_index_at_589_nm_by_polarisation": {"across c": 3.81, "along c": 4.51}, "birefringence_at_long_wavelengths": 0.309, "birefringence_at_589_nm": 0.702, "abbe_number": null, "onset_of_direct_absorption_at_1_per_μm_eV": 1.79, "onset_above_band_gap_eV": 0.91, "onset_of_direct_absorption_at_10_per_μm_eV": 2.25, "direct_absorption_at_589_nm_per_μm": 6.5, "efficiency_of_an_ideal_solar_cell_0.5_μm_thick_by_direct_absorption_percent": 11.2}, "ground_state": {"method": "r²SCAN", "program": "dft", "energy_above_hull_meV_per_atom": 0, "magnetic_order": "none"}, "notes_on_the_results": {"notes": ["Every transition is moved up by 0.36 eV, which makes the least direct gap 1.61 eV, as in HSE06. The band gap in HSE06 is 0.88 eV, and without phonons nothing is absorbed between the two.", "The transition across r²SCAN's least direct gap, at Γ, is weak: its Kane energy 2|p|²/m is 0.88 eV, as a mean over polarisations (1.3 across c and 0.00 along c). That is summed over the 2 transitions within about 0.03 eV of the lowest. The first transition at that point whose mean Kane energy is 1 eV or more lies 0.21 eV higher.", "The polarisations' onsets lie close together: their spread, from where one reaches 1 per μm to where all do, is 0.01 eV.", "Up to 9 eV, the mean ε₂, smoothed by 0.1 eV, has peaks of 12 at 2.6 eV, 13 at 4.4 eV and 13 at 6.4 eV.", "Light of 589 nm lies above the direct gap, so the index there is the real part of a complex one, which we haven't tested and which can change fast with the wavelength. The mean index rises by 0.0274 from 656 to 486 nm, for an Abbe number of 111.7, which doesn't count, since the crystal absorbs at or near those wavelengths.", "Sunlight (AM1.5G) offers 52.1 mA/cm² above the band gap of 0.88 eV, of which a film 500 nm thick on a mirror, with no reflection at its front, absorbs 21.3 by direct transitions. With only the radiative loss of a perfect absorber with that gap, a film's efficiency would be 11.2%. With so indirect a gap a real film also absorbs with a phonon's help, as silicon does, and could be far more efficient.", "The onsets share the error of HSE06's gap. In our tests on 27 semiconductors to which it gave under 1 eV, HSE06 missed the measured gap by 0.2 eV on average.", "The remaining notes are on the crystal's structure and ground state.", "Learned potentials relaxed some other structures of this formula and put them higher, and DFT didn't calculate them, so one may still be lower.", "At its size, the gap in r²SCAN is typically 20 to 40% too narrow, by our tests, and can be under half the real one."]}, "run_times": {"this_property": ["HSE06 single point with band energies (14 atoms, 81 k-points, bands at 4 k-points): 20 s on 16 vCPUs (Intel Xeon).", "r²SCAN single point with independent-particle optics (14 atoms, 196 k-points, 89 bands, k·p interpolation between the k-points): 44 s on 4 vCPUs (AMD EPYC).", "r²SCAN single point with independent-particle optics (14 atoms, 196 k-points, 1 k-point for the optics, 30 empty bands): 13 s on 4 vCPUs (AMD EPYC).", "Together these used 9.1 vCPU-minutes."]}}